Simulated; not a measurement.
{"formula": "YIr2Al9", "space_group": "I4_1/amd", "property": "optical response and colour of a metal", "method": {"name": "r²SCAN", "program": "dft", "known_error": "In our tests on 21 metals, its reflectance near 633 nm missed the measured one by 4 percentage points in the median, but by 19 to 28 in copper, TiN and AuAl₂, and in an earlier test by 38 in VN."}, "notes": ["The spectrum is that of independent particles, without local fields or spin–orbit coupling. The free electrons' damping isn't calculated, but taken as 0.1 eV. The transitions between bands are smeared by 0.1 eV, and their lifetimes, which would smooth peaks and dips, are left out.", "A reflectance is a flat surface's at normal incidence, and the colour is that of its mirror reflection in daylight. They and ε are means over polarisations. The film is free-standing and has that mean ε, and the sunlight is AM1.5G. The sphere is far smaller than the wavelength, and a value for a range is a mean over photon energy.", "The lowest plasmon is taken as the first energy at which ε₁ rises through zero with an ε₂ under 2, or under 5 if that zero is sharp. The strongest peak of energy loss can lie far higher. Over 8 eV ε₁ often grazes zero, so the plasmon can be many eV wide, and another zero could have counted. Its energy hasn't been tested against measurement."], "values": {"unscreened_plasma_energy_of_free_electrons_eV": 2.38, "least_unscreened_plasma_energy_over_polarisations_eV": 2.02, "polarisation_of_plasmon_and_onset": "along c", "lowest_plasmon_eV": 17.58, "interband_onset_eV": null, "reflectance_percent": {"450 nm": 56, "550 nm": 60, "633 nm": 59, "650 nm": 58}, "permittivity_at_633_nm": {"ε1": 2.3, "ε2": 29}, "interband_ε2": {"0.5 eV": 92, "0.75 eV": 60, "1 eV": 39, "1.25 eV": 31, "1.5 eV": 28, "2 eV": 29, "3 eV": 17, "5 eV": 11}, "colour_CIELAB": {"L*": 81, "a*": -1, "b*": 2, "C*": 3}, "sunlight_absorbed_by_an_opaque_piece_percent": 39, "daylight_through_a_10_nm_film_percent": 16, "width_of_hyperbolic_range_eV": 0.0, "absorption_of_a_small_sphere_in_water_um2_per_um3": {"400 to 700 nm": 12, "700 to 1350 nm": 4.5}, "mean_interband_ε2_from_800_to_2500_nm": 47}, "structure": {"origin_choice": 2, "cell": {"a": 10.706, "c": 6.836}, "sites": [["Y", "4a", 0, 0.75, 0.125], ["Ir", "8d", 0, 0, 0.5], ["Al", "4b", 0, 0.25, 0.375], ["Al", "32i", 0.1216, 0.0507, 0.183]], "relaxed_in": "r²SCAN", "starting_structure": "a guess, made by putting other elements into a known structure and scaling its cell"}, "ground_state": {"method": "r²SCAN", "program": "dft", "energy_above_hull_meV_per_atom": 78, "magnetic_order": "none"}, "notes_on_the_results": {"notes": ["The free electrons' plasma energy is 2.38 eV (2.0 across c and 3.0 along c). The plasmon is given for light polarised along c, where the crystal conducts best. That polarisation's ε₁ first rises through zero at 1.41 eV, but with an ε₂ of 21 that is too damped to count as a plasmon. The lowest zero that is sharp, or has little loss, is the plasmon at 17.58 eV.", "For light polarised along c, the ε₂ of the transitions between bands is already over 1 at 0.3 eV, the lowest energy that is looked at, so no onset is given. A clear window, in which it stays under 1 just above the plasmon, is looked for only where the plasmon lies under 5 eV.", "The absorption of a small sphere of it in water has no strong, clear peak between 0.5 and 5 eV, but rises to 50 μm² per μm³ by 5 eV. The sphere's plasmon needs ε₁ near −3.5 and a small ε₂.", "From 0.3 eV, the lowest energy that is looked at, to 0.89 eV, ε₁ is negative for one polarisation and positive for another, and that is the widest of several such stretches. But to count as hyperbolic it has to be larger in size than ε₂ in both, and no such range is 0.05 eV wide. Within that stretch it comes nearest at 0.45 eV, where ε is 20 + 93i across c and −57 + 122i along c."]}, "run_times": {"this_property": ["r²SCAN single point with independent-particle optics (24 atoms, 160 k-points, 80-point k-mesh for the optics, 220 bands, k·p interpolation between the k-points): 44 s on 16 vCPUs (AMD EPYC)."]}}